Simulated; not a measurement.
{"formula": "Cs2PbPdCl6", "space_group": "Fm-3m", "property": "refractive index and optical absorption", "method": {"name": "r²SCAN+rVV10 by independent particles, moved to HSE06's gap, without excitons, local fields, phonons or spin–orbit coupling", "program": "dft", "known_error": "We have no test on magnets, and in our tests on 54 other crystals with direct gaps over 1.2 eV, it missed the refractive index measured below the gap by 3% on average."}, "notes": ["Spin–orbit coupling, which is left out, may change the gap and this spectrum.", "The onsets share the error of HSE06's gap. In our one test on a magnet of a 4d or 5d metal HSE06's gap was about 2 eV wider than the measured one, and in 44 magnetic insulators of 3d metals it missed by 0.7 eV on average.", "The remaining notes are on the crystal's structure and ground state.", "Without a U, the gap in r²SCAN+rVV10 of a compound with moments on an open d shell can be several times too narrow.", "r²SCAN+rVV10 can choose the wrong magnetic order, or give one to a crystal that really has none."], "caution": "Some of these results are doubtful; see the notes after them.", "structure": {"cell": {"a": 10.586}, "sites": [["Cs", "8c", 0.25, 0.25, 0.25], ["Pb", "4a", 0, 0, 0], ["Pd", "4b", 0.5, 0.5, 0.5], ["Cl", "24e", 0.2636, 0, 0]], "relaxed_in": "r²SCAN+rVV10", "starting_structure": "a calculated one from the Open Quantum Materials Database"}, "values": {"refractive_index_at_long_wavelengths": 2.42, "electronic_permittivity": 5.84, "refractive_index_at_589_nm": 3.43, "abbe_number": null, "onset_of_direct_absorption_at_1_per_μm_eV": 1.59, "onset_above_band_gap_eV": 0.03, "onset_of_direct_absorption_at_10_per_μm_eV": 1.83, "direct_absorption_at_589_nm_per_μm": 43, "efficiency_of_an_ideal_solar_cell_0.5_μm_thick_by_direct_absorption_percent": 29.4}, "ground_state": {"method": "r²SCAN+rVV10", "program": "dft", "energy_above_hull_meV_per_atom": 24, "magnetic_order": "antiferromagnetic"}, "notes_on_the_results": {"notes": ["Every transition is moved up by 0.85 eV, which makes the least direct gap 1.58 eV, as in HSE06. The band gap in HSE06 is 1.55 eV, and without phonons nothing is absorbed between the two.", "The transition across r²SCAN+rVV10's least direct gap is weak: its Kane energy 2|p|²/m is 0.81 eV, as a mean over polarisations. The first transition at that point whose mean Kane energy is 1 eV or more lies 0.38 eV higher.", "Some polarisation reaches 1 per μm at 1.58 eV, and at 1.74 eV all of them do, a spread of 0.16 eV.", "Up to 9 eV, the mean ε₂, smoothed by 0.1 eV, has peaks of 13 at 2.2 eV, 2.8 at 3.8 eV and 2.8 at 5.6 eV.", "Light of 589 nm lies above the direct gap, so the index there is the real part of a complex one, which we haven't tested and which can change fast with the wavelength. The mean index doesn't rise from 656 nm to 486, where it is 3.53 and 0.68, so it has no Abbe number.", "Sunlight (AM1.5G) offers 27.2 mA/cm² above the band gap of 1.55 eV, of which a film 500 nm thick on a mirror, with no reflection at its front, absorbs 25.5. With only the radiative loss of a perfect absorber with that gap, a film's efficiency would be 29.4%. That is as uncertain as the absorption near the edge.", "The shift exceeds the gap that it corrects, so the strength of the absorption near the edge is uncertain. Where that absorption is strong, the index is uncertain too, even at long wavelengths. In a magnet one shift for all transitions is crude, and those within an ion's own shell, which colour many such crystals, are missing. Its magnetic order, with its orbitals, has less symmetry than the given structure, and so adds to any difference between polarisations. Domains, or warmth, would average that part out. With Pb, spin–orbit coupling could lower the edge by anything from almost nothing to about 1.2 eV, and no value from this spectrum is corrected for that. If p, d or f levels of Pb form a band edge, spin–orbit coupling mixes them, which can brighten a weak or forbidden transition, though not one that parity forbids, and can shrink the spread between polarisations.", "The order of its spins splits polarisations that the given structure makes alike, so the spread of the onsets is unsure, and the birefringence may owe something to that order."]}, "run_times": {"this_property": ["HSE06 single point with band energies (20 atoms, 16 k-points, bands at 3 k-points, spin-polarised): 61 s on 16 vCPUs (Intel Xeon).", "r²SCAN+rVV10 single point with independent-particle optics (20 atoms, 64 k-points, 206 bands, k·p interpolation between the k-points, spin-polarised): 44 s on 16 vCPUs (Intel Xeon).", "r²SCAN+rVV10 single point with independent-particle optics (20 atoms, 64 k-points, 1 k-point for the optics, 42 empty bands, spin-polarised): 42 s on 16 vCPUs (Intel Xeon).", "Together these used 39 vCPU-minutes."]}}